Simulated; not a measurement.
{"material": "amorphous Sb₃₄Te₆₆", "family": "infrared chalcogenide glasses", "design": {"base": "Te", "second": "Sb", "second_percent": 34, "third": null, "third_percent": 0, "fourth": null, "fourth_percent": 0}, "nominal_atomic_percent": {"Sb": 34.0, "Te": 66.0}, "method": "A learned potential (a NEP) cooled 6 melts of about 100 atoms (starting temperature 1200 K) at 0.7 to 6.3 K/ps, under 0.3 GPa, and another, PET-MAD, annealed them. r²SCAN+rVV10 then relaxed each glass's atoms and volume at 0 K. The melts were cooled under a load, which was chosen to bring six trial glasses near their measured densities. So fast a quench leaves more disorder than a real glass has, and the composition may really crystallise or unmix. VASP then calculated the cells in r²SCAN+rVV10 at one k-point, without spin. A cell counts as relaxed if no force is over 0.15 eV/Å. A learned potential proposes how the ions follow a strain or a field, and directions in which it slides are pinned. That can leave one cell's modulus a fifth too high. The moduli are Voigt's averages, an upper bound. Neighbours are counted within 0.4 Å of the sum of their covalent radii but not across four-membered rings, and their means are over the atoms. The mean bond length averages each kind of bond's median. The formation energy is from the elements' crystals and molecules, whose runs had their own cutoff and k-meshes, with no correction. The electrons' responses are plain r²SCAN's. The spectrum is of independent electrons on a finer mesh, with the empty bands raised by HSE06's shift. Tauc's line is fitted where α is 100,000 to 400,000 per cm. The index is at 1550 nm, from that spectrum alone. The index leaves out the defects' absorption, below the Tauc gap or under 0.25 eV in r²SCAN. A nearly gapless cell's index can be a fifth from the others'.", "check_against_measurements": {"summary": "Against measurements on chalcogenide films and glasses, this method's mean error, and its root-mean-square error in a change, were: density 3% low and 4% (32 cases, and 1 with no value); Young's modulus 14% low and 20% (32 cases); index 7% high and 11% (18 cases); dielectric constant κ 4% high and 24% (8 cases, and 2 with no value); Tauc gap 22% low and 29% (27 cases). Over amorphous materials of all sorts, they were 1% high and 2% for 50 bond lengths, and 1% high and 13% for 53 coordination numbers. Between like materials the Tauc gap did no better than predicting no change. There were too few cases to judge dielectric constant κ. No formation energy or thermal conductivity was compared.", "properties": {"density": {"bar": "met", "least_change_taken_as_resolved": "10%"}, "Young's modulus": {"bar": "missed, with an error in a change of 20%, against a bar of 13% and 44% for predicting no change", "least_change_taken_as_resolved": "22%"}, "refractive index": {"bar": "missed, with an error in a change of 11%, against a bar of 3.5% and 22% for predicting no change", "least_change_taken_as_resolved": "13%"}, "mean bond length": {"bar": "missed, with an error in a change of 2.7% among films, against a bar of 2% and 22% for predicting no change", "least_change_taken_as_resolved": "4%"}, "mean coordination number": {"bar": "missed, with an error in a change of 13% (15% among films), against a bar of 10% and 69% for predicting no change", "least_change_taken_as_resolved": "17%"}}, "failed": {"Tauc gap, between like materials": "an error in a change of 29%, against a bar of 9% and 24% for predicting no change"}}, "remarks": ["Tauc's line is fitted to the cells' mean r²SCAN spectrum of independent electrons, raised by that much, where α is 100,000 to 400,000 cm⁻¹."], "density_g_per_cm3": {"mean": 5.916, "standard_error": 0.037, "cells": 6}, "youngs_modulus_gpa": {"mean": 22.355, "standard_error": 1.156, "cells": 6}, "refractive_index": {"mean": 5.116, "standard_error": 0.154, "cells": 4}, "tauc_gap_ev": {"mean": 0.7, "standard_error": 0.051, "cells": 4}, "mean_coordination": {"mean": 2.583, "standard_error": 0.027, "cells": 6}, "mean_bond_length_angstrom": {"mean": 2.9, "standard_error": 0.007, "cells": 6}, "formation_energy_ev_per_atom": {"mean": 0.009, "standard_error": 0.002, "cells": 6}, "reuss_lower_bound_on_youngs_modulus_gpa": 18.875, "neighbours": {"Sb": {"Sb": {"number": 0.078, "median_distance_angstrom": 2.934}, "Te": {"number": 3.245, "median_distance_angstrom": 2.912}}, "Te": {"Sb": {"number": 1.672, "median_distance_angstrom": 2.912}, "Te": {"number": 0.53, "median_distance_angstrom": 2.827}}}, "spectrum": {"note": "Near and below the gap it includes the defect states that so fast a quench leaves.", "photon_energy_ev": [0.2, 0.7, 1.2, 1.7, 2.2, 2.7, 3.2, 3.7], "epsilon_2": [0.0, 1.03, 11.088, 21.338, 26.311, 23.824, 18.801, 14.123]}, "notes_on_the_results": {"remarks": ["4 of the 6 melts showed Bragg peaks at first, and ended amorphous only when cooled again, faster.", "Cell 1 gave no response to a field. The electrons didn't reach self-consistency.", "Cell 2 gave no response to a field. Its Born charges missed their sum rule by over 0.1 e an atom, as a stalled run's can, and it is left out.", "Cell 3 gave no response to a field. The electrons didn't reach self-consistency.", "Cell 4 gave no response to a field. The electrons didn't reach self-consistency.", "HSE06's highest filled and lowest empty levels at Γ, which may be a defect's, lie 1.01, 0.90, 0.77, 0.63 eV apart in the cells. It puts the six levels on each side of the gap 0.27 eV further apart, on average, than r²SCAN does.", "The cells' own indices are 4.706, 5.027, 5.336, 5.373, and those cells' mean density is 5.864 g/cm³.", "These cells' mean spectrum absorbs at the index's wavelength (α is about 20,000 cm⁻¹), so that figure is the real part."]}, "run_times": ["melt and quench on a learned NEP in LAMMPS, and an anneal on PET-MAD-S 1.6, 6 runs (100 atoms): 975 to 1,348 s each on 4 vCPUs (AMD EPYC).", "r²SCAN+rVV10 relaxation in VASP, 6 runs (100 atoms): 691 to 2,427 s each on 16 vCPUs (AMD EPYC, Intel Xeon).", "r²SCAN response to a field in VASP, with no result, 3 runs: 6,711 to 9,526 s each on 16 vCPUs (AMD EPYC, Intel Xeon).", "r²SCAN+rVV10 elastic constants in VASP, 6 runs (100 atoms): 945 to 2,268 s each on 16 vCPUs (AMD EPYC, Intel Xeon).", "HSE06 levels in VASP, 4 runs (100 atoms): 218 to 296 s each on 16 vCPUs (AMD EPYC).", "r²SCAN optical spectrum in VASP, 4 runs (100 atoms): 473 to 1,050 s each on 16 vCPUs (AMD EPYC, Intel Xeon).", "r²SCAN response to a field in VASP (100 atoms): 4,289 s on 16 vCPUs (Intel Xeon)."]}